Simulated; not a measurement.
{"formula": "WN2", "space_group": "P6_422", "property": "dielectric response", "method": {"name": "r²SCAN perturbation theory, at 0 K", "program": "dft"}, "notes": ["In our tests on crystals that have gaps under 1.5 eV and no Pb or Bi, the electronic permittivity was up to 40% off.", "The indices and the reflectance, at normal incidence, hold well below the gap and above the vibrations, and the polarisability is by Clausius and Mossotti's relation. A single permittivity is a mean over directions, and the single index and the reflectance follow from the mean electronic permittivity. The principal indices are listed lowest first, and the birefringence is their spread.", "Tensors have x along a and y in the plane of a and b, and a Born tensor is that of the atom at its site's listed position, with a row for each direction of the field.", "The listed frequencies are harmonic, at Γ and transverse, with each degenerate set given once. Stability away from Γ wasn't calculated.", "The static permittivity is for a cell that keeps its shape, so it leaves out any part from a piezoelectric strain.", "The values leave out spin–orbit coupling.", "The remaining notes are on the crystal's structure and ground state.", "The gap in r²SCAN is typically 20 to 30% too narrow, by our tests."], "caution": "Some of these results are doubtful; see the notes after them.", "values": {"static_permittivity": 21.8, "electronic_permittivity": 9.0, "ionic_permittivity": 12.8, "refractive_index": 3.0, "principal_refractive_indices": [2.941, 2.941, 3.115], "birefringence": 0.174, "reflectance_below_the_gap": 0.25, "electronic_polarisability_Å3_per_formula_unit": 10.8, "static_permittivity_tensor": [[20.1, 0, 0], [0, 20.1, 0], [0, 0, 25.2]], "electronic_permittivity_tensor": [[8.65, 0, 0], [0, 8.65, 0], [0, 0, 9.7]], "born_charges_e": [{"site": "W", "mean": 9.12, "tensor": [[7.23, 0, 0], [0, 10.23, 0], [0, 0, 9.88]]}, {"site": "N", "mean": -4.56, "tensor": [[-8.03, 0, -5.44], [0, -0.7, 0], [-5.76, 0, -4.94]]}], "infrared_active_frequencies_cm-1": [72, 249, 328, 462, 670, 708], "permittivity_that_each_adds": [0.01, 0.02, 0.01, 0.12, 5.14, 7.49], "other_optical_frequencies_cm-1": [29, 174, 184, 262, 352, 357, 385, 443, 756, 1199], "highest_polar_longitudinal_frequency_cm-1": 1079}, "structure": {"cell": {"a": 5.807, "c": 6.391}, "sites": [["W", "3c", 0.5, 0, 0], ["N", "6j", 0.2112, 0.4224, 0.5]], "relaxed_in": "r²SCAN", "starting_structure": "a calculated one from the Materials Project"}, "ground_state": {"method": "r²SCAN", "program": "dft", "energy_above_hull_meV_per_atom": 173, "magnetic_order": "none"}, "notes_on_the_results": {"notes": ["The k-mesh may be coarse for the vibrations. It wasn't refined further, since a small error in their forces would change the static permittivity by under 4%.", "The least direct gap is only 1.31 eV in r²SCAN, whose gaps are usually too narrow, so the electronic permittivity and the figures that grow with it may be too large. In our tests r²SCAN's ε∞ was 7% above measurement in GaAs, but 29% in Cu₂O, whose band edge has d states.", "Of the 12.8 that the ions add to the mean permittivity, 7.49 comes from the vibration at 708 cm⁻¹ (kinetic energy 94% N) and 5.14 from that at 670 cm⁻¹ (94% N). The lowest vibration that adds 0.1 or more is at 462 cm⁻¹ (69% N and 31% W), and adds 0.12. The polar vibrations' mean frequency, weighted by what each adds and taken over inverse squares, is 688 cm⁻¹. That leaves out those under 462 cm⁻¹, which together add only 0.03.", "The lowest optical vibration's kinetic energy is 55% W and 45% N, and the highest one's 99% N.", "The remaining notes are on the crystal's structure and ground state.", "Another structure of this formula, one from the Materials Project in space group P6_3/mmc, lies 66 meV per atom below the crystal."], "on_the_method": {"known_error": "In our tests against measurements, in r²SCAN, electronic permittivities over 5, in transition metals' compounds, were typically 16% too high (12 crystals), and static ones from 20 to 40 were 16% off (20, mostly measured at room temperature)."}}, "run_times": {"this_property": ["r²SCAN DFPT Γ-point phonons, permittivity and Born charges with their ground state (9 atoms, 135 k-points, 600-point k-mesh for the density and further k-points of its own for the field's response): 3.9 min on 4 vCPUs (Intel Xeon Platinum 8124M)."]}}